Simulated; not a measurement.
{"formula": "KGd(CO3)2", "space_group": "C2/c", "property": "altermagnetism and spin splitting", "method": {"name": "r²SCAN", "program": "dft", "known_error": "Its classing of a given order agreed with a second analysis for all 137 antiferromagnets in our tests, so it is as sure as the calculated order and structure."}, "notes": ["These values belong to the calculated collinear order, which may well not be the real one, and another order would have others.", "The remaining notes are on the crystal's structure and ground state.", "The gap in r²SCAN is typically 20 to 30% too narrow, by our tests.", "r²SCAN can choose the wrong magnetic order, or give one to a crystal that really has none."], "caution": "The crystal's structure or ground state is in some doubt; see the notes after the results.", "structure": {"cell": {"a": 8.458, "b": 9.683, "c": 6.962, "beta": 110.51}, "sites": [["K", "4e", 0, 0.1261, 0.25], ["Gd", "4e", 0, 0.5967, 0.25], ["C", "8f", 0.233, 0.3777, 0.2598], ["O", "8f", 0.0879, 0.3834, 0.1094], ["O", "8f", 0.173, 0.2277, 0.7151], ["O", "8f", 0.229, 0.0192, 0.6171]], "relaxed_in": "r²SCAN", "starting_structure": "a calculated one from the Materials Project"}, "values": {"is_altermagnet": false, "largest_spin_moment_within_a_sphere_μB": 6.87}, "ground_state": {"method": "r²SCAN", "program": "dft", "energy_above_hull_meV_per_atom": 0, "magnetic_order": "antiferromagnetic", "kind_of_order_is_decided_in_this_method": false}, "notes_on_the_results": {"notes": ["In the calculated order, spins are opposed in all of the Gd–Gd pairs at 3.95 Å and in all at 5.34 Å. The real crystal's pattern can be another.", "It isn't an altermagnet, since an inversion takes one spin's atoms to the other's, which makes the two spins' bands the same at every k-point. None of the orders that were searched is one.", "The remaining notes are on the crystal's structure and ground state.", "The magnetic order is undecided, since the lowest states are too close to rank with confidence."]}}